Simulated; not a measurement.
{"formula": "LiSr2Si3", "space_group": "Fddd", "property": "surface energy and work function", "of": {"face": "(0 1 1)", "termination": "LiSi, with 2 Sr at 0.46 Å beneath it as cut"}, "method": {"name": "r²SCAN on a slab", "program": "dft", "known_error": "In our r²SCAN tests, work functions were 0.2 eV too low on average and up to 0.7 (37 faces of 16 crystals), and five elements' mean surface energies within 21% of measurement; compounds' are untested."}, "notes": ["The surface stress is rough: in our test on one face of a metal, it went from 0.8 to 1.9 N/m with the mesh and the thickness.", "The cut breaks 16.0 Sr–Si (3.37 to 3.44 Å), 8.0 Li–Sr (3.36 to 3.37 Å) and 4.0 Li–Si (2.55 Å) bonds per nm², for the two new faces together.", "The slab is bare and stoichiometric. A learned potential (PET-OMat) chose its cut and starting positions, from which r²SCAN relaxed it. A reconstruction may have been missed, and no other thickness was tried."], "caution": "Some of these results are doubtful; see the notes after them.", "structure": {"origin_choice": 2, "cell": {"a": 8.523, "b": 14.813, "c": 18.245}, "sites": [["Li", "16f", 0.125, 0.2922, 0.125], ["Sr", "16g", 0.125, 0.125, 0.0009], ["Sr", "16g", 0.125, 0.125, 0.5006], ["Si", "16f", 0.125, 0.4642, 0.125], ["Si", "32h", 0.1154, 0.2949, 0.878]], "relaxed_in": "r²SCAN", "starting_structure": "a calculated one from the Materials Project", "slab": {"atoms": 48, "thickness_A": 11.5, "surface_cell": {"a": 8.52, "b": 11.75, "gamma": 90.0}}}, "values": {"surface_energy_J_per_m2": 0.69, "work_function_eV": null, "tensile_surface_stress_averaged_over_directions_N_per_m": 0.4, "outer_atoms_move_out_from_slab_middle_A": {"Si": -0.02, "Li": 0.11}}, "ground_state": {"method": "r²SCAN", "program": "dft", "energy_above_hull_meV_per_atom": 0, "magnetic_order": "none"}, "notes_on_the_results": {"notes": ["Those differ slightly, which adds to the error of any difference between the runs, and can by itself fail a check.", "The crystal has next to no gap, but the slab has one of 0.27 eV, and its Fermi level is taken at the middle of that. So its levels are unreliable, and aren't given as values.", "The remaining notes are on the crystal's structure and ground state.", "The ground state's bands, in r²SCAN, touch or overlap only slightly, and that functional can close a real gap."]}, "run_times": {"this_property": ["The learned potential PET-OMat, first guess at the structure, which DFT may not use (24 atoms): 12 s on 4 vCPUs (AMD EPYC).", "The learned potential PET-OMat, screening and relaxations of candidate slabs, 4 runs: from 49 s (at most 112 atoms, 1 face) to 5.0 min (at most 112 atoms, 13 faces) on 16 vCPUs (AMD EPYC), summing to 9.7 min.", "r²SCAN relaxation in a fixed cell, 4 runs (48 atoms, cell with vacuum): from 39 s to 65 s (both of those: 20 k-points, 5 steps) on 16 vCPUs (AMD EPYC), summing to 3.8 min.", "r²SCAN single point, 6 runs: from 20 s (48 atoms, 35 k-points, cell with vacuum) to 72 s (24 atoms, 378 k-points) on 16 vCPUs (AMD EPYC), summing to 5.0 min.", "r²SCAN single point with band energies (48 atoms, 35 k-points, bands at 14 k-points, cell with vacuum): 36 s on 16 vCPUs (AMD EPYC).", "r²SCAN single point (48 atoms, 49 k-points, cell with vacuum): 1.8 min on 16 vCPUs (AMD EPYC).", "Together these used 5.6 vCPU-hours.", "These runs were for 4 cuts of its faces together."]}}